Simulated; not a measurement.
{"series": "The ions of HfHₙCl, in the gas", "what_changes": "the number of H ligands, n", "about": "These values are gathered from the members' own records, and the series may have further members that aren't given here. A pair of members is compared in the methods that have both. The methods disagree on it if two put it in opposite orders, each by more than any stated margin, and it's otherwise too close to tell if one is within that margin. Signs are counted likewise. A percentage is null where the mean size is within the margin. Agreement between methods doesn't show that they're right.", "quantities": [{"quantity": "the vertical ionisation energy, in eV", "methods_and_checks": ["Single points in PySCF, in a triple-zeta basis with diffuse functions (quadruple zeta for CCSD(T)), on ωB97X-D3(BJ) structures, with a shared spin–orbit shift and, unless the value is vertical, zero-point energy. A member may never have been made. The check that follows covers only the members that are marked as within it. On 24 measured vertical ionisation energies of transition metals' compounds (d⁰ and d¹⁰ halides and oxides, metallocenes and two carbonyls), ωB97M-V is off by a mean of 0.22 eV (2.3%), which passes the limit of 5% that was set beforehand, as do its trends."], "members": [{"member": "HfCl", "note": "The spin–orbit shift, which is only rough for a transition metal's ions, is 0.11 eV for this value. In ωB97M-V, HfCl⁺ at the neutral's structure is a mixture of spins (⟨S²⟩ is 0.46, against 0.00 for a pure singlet), and no energy is corrected for that. Its own record has more doubts.", "ωB97M-V": 7.12, "PBE0-D3(BJ)": 7.05, "r²SCAN-D4": 6.94, "B2GP-PLYP-D3(BJ)": 7.09, "CCSD(T)": 7.19}, {"member": "HfHCl", "note": "In ωB97M-V, HfHCl is a mixture of spins (⟨S²⟩ is 0.26, against 0.00 for a pure singlet), and no energy is corrected for that.", "ωB97M-V": 7.68, "PBE0-D3(BJ)": 7.6, "r²SCAN-D4": 7.63, "B2GP-PLYP-D3(BJ)": 7.55, "CCSD(T)": 7.66}, {"member": "HfH2Cl", "ωB97M-V": 7.89, "PBE0-D3(BJ)": 7.95, "r²SCAN-D4": 8.06, "B2GP-PLYP-D3(BJ)": 7.91, "CCSD(T)": 7.87}, {"member": "HfH3Cl", "ωB97M-V": 11.16, "PBE0-D3(BJ)": 10.84, "r²SCAN-D4": 10.69, "B2GP-PLYP-D3(BJ)": 11.09, "CCSD(T)": 11.18}], "agreement": {"margin": 0.05, "all methods": {"on_each_member's_sign": {"agree": 4, "disagree": 0}, "on_each_pair's_order": {"agree": 6, "disagree": 0}}, "PBE0-D3(BJ) against ωB97M-V": {"on_each_member's_sign": {"agree": 4, "disagree": 0}, "on_each_pair's_order": {"agree": 6, "disagree": 0}, "mean_difference": -0.103, "mean_absolute_difference_as_percent_of_the_mean_size": 1.6, "mean_absolute_difference_in_changes_between_members_as_percent_of_their_mean_size": 9.3}, "r²SCAN-D4 against ωB97M-V": {"on_each_member's_sign": {"agree": 4, "disagree": 0}, "on_each_pair's_order": {"agree": 6, "disagree": 0}, "mean_difference": -0.132, "mean_absolute_difference_as_percent_of_the_mean_size": 2.6, "mean_absolute_difference_in_changes_between_members_as_percent_of_their_mean_size": 16.6}, "B2GP-PLYP-D3(BJ) against ωB97M-V": {"on_each_member's_sign": {"agree": 4, "disagree": 0}, "on_each_pair's_order": {"agree": 6, "disagree": 0}, "mean_difference": -0.0525, "mean_absolute_difference_as_percent_of_the_mean_size": 0.7, "mean_absolute_difference_in_changes_between_members_as_percent_of_their_mean_size": 4.0}, "CCSD(T) against ωB97M-V": {"on_each_member's_sign": {"agree": 4, "disagree": 0}, "on_each_pair's_order": {"agree": 6, "disagree": 0}, "mean_difference": 0.0125, "mean_absolute_difference_as_percent_of_the_mean_size": 0.4, "mean_absolute_difference_in_changes_between_members_as_percent_of_their_mean_size": 2.5}}}, {"quantity": "the adiabatic ionisation energy, in eV", "methods_and_checks": ["Single points in PySCF, in a triple-zeta basis with diffuse functions (quadruple zeta for CCSD(T)), on ωB97X-D3(BJ) structures, with a shared spin–orbit shift and, unless the value is vertical, zero-point energy. A member may never have been made. Each ion has the lowest form that any start reached. Other isomers weren't searched for, and may lie lower. The check that follows covers only the members that are marked as within it. On 23 measured adiabatic ionisation energies of transition metals' compounds (small oxides, carbonyls, Cp compounds and three monofluorides), ωB97M-V is off by a mean of 0.22 eV (2.9%), which passes the limit of 5% that was set beforehand, as do its trends."], "members": [{"member": "HfCl", "note": "The spin–orbit shift, which is only rough for a transition metal's ions, is 0.11 eV for this value. In the reference determinant of B2GP-PLYP-D3(BJ), HfCl is a mixture of spins (⟨S²⟩ is 0.90, against 0.75 for a pure doublet), which makes B2GP-PLYP-D3(BJ) less sure. Its own record has more doubts.", "ωB97M-V": 6.98, "PBE0-D3(BJ)": 6.92, "r²SCAN-D4": 6.83, "B2GP-PLYP-D3(BJ)": 6.97, "CCSD(T)": 7.07}, {"member": "HfHCl", "note": "In ωB97M-V, HfHCl is a mixture of spins (⟨S²⟩ is 0.26, against 0.00 for a pure singlet), and no energy is corrected for that.", "ωB97M-V": 7.27, "PBE0-D3(BJ)": 7.13, "r²SCAN-D4": 7.12, "B2GP-PLYP-D3(BJ)": 7.13, "CCSD(T)": 7.27}, {"member": "HfH2Cl", "ωB97M-V": 7.4, "PBE0-D3(BJ)": 7.4, "r²SCAN-D4": 7.46, "B2GP-PLYP-D3(BJ)": 7.4, "CCSD(T)": 7.41}, {"member": "HfH3Cl", "note": "HfH3Cl⁺ has 1 new H–H contact at a bonding distance (0.77 Å). So this value isn't comparable with an intact ion's.", "ωB97M-V": 9.07, "PBE0-D3(BJ)": 8.91, "r²SCAN-D4": 8.89, "B2GP-PLYP-D3(BJ)": 8.93, "CCSD(T)": 9.02}], "agreement": {"margin": 0.05, "all methods": {"on_each_member's_sign": {"agree": 4, "disagree": 0}, "on_each_pair's_order": {"agree": 6, "disagree": 0}}, "PBE0-D3(BJ) against ωB97M-V": {"on_each_member's_sign": {"agree": 4, "disagree": 0}, "on_each_pair's_order": {"agree": 6, "disagree": 0}, "mean_difference": -0.09, "mean_absolute_difference_as_percent_of_the_mean_size": 1.2, "mean_absolute_difference_in_changes_between_members_as_percent_of_their_mean_size": 8.7}, "r²SCAN-D4 against ωB97M-V": {"on_each_member's_sign": {"agree": 4, "disagree": 0}, "on_each_pair's_order": {"agree": 6, "disagree": 0}, "mean_difference": -0.105, "mean_absolute_difference_as_percent_of_the_mean_size": 1.8, "mean_absolute_difference_in_changes_between_members_as_percent_of_their_mean_size": 11.2}, "B2GP-PLYP-D3(BJ) against ωB97M-V": {"on_each_member's_sign": {"agree": 4, "disagree": 0}, "on_each_pair's_order": {"agree": 6, "disagree": 0}, "mean_difference": -0.0725, "mean_absolute_difference_as_percent_of_the_mean_size": 0.9, "mean_absolute_difference_in_changes_between_members_as_percent_of_their_mean_size": 8.6}, "CCSD(T) against ωB97M-V": {"on_each_member's_sign": {"agree": 4, "disagree": 0}, "on_each_pair's_order": {"agree": 6, "disagree": 0}, "mean_difference": 0.0125, "mean_absolute_difference_as_percent_of_the_mean_size": 0.5, "mean_absolute_difference_in_changes_between_members_as_percent_of_their_mean_size": 6.7}}}, {"quantity": "the adiabatic electron affinity, in eV", "methods_and_checks": ["Single points in PySCF, in a triple-zeta basis with diffuse functions (quadruple zeta for CCSD(T)), on ωB97X-D3(BJ) structures, with a shared spin–orbit shift and, unless the value is vertical, zero-point energy. A member may never have been made. Each ion has the lowest form that any start reached. Other isomers weren't searched for, and may lie lower. The check that follows covers only the members that are marked as within it. On 36 measured adiabatic electron affinities of transition metals' compounds (mostly oxides and carbonyls, with only two halides), ωB97M-V is off by a mean of 0.20 eV (9.8%), which passes the limit of 12% that was set beforehand, as do its trends."], "members": [{"member": "HfCl", "note": "The spin–orbit shift, which is only rough for a transition metal's ions, is 0.14 eV for this value. In the reference determinant of B2GP-PLYP-D3(BJ), HfCl is a mixture of spins (⟨S²⟩ is 0.90, against 0.75 for a pure doublet), which makes B2GP-PLYP-D3(BJ) less sure.", "ωB97M-V": 0.33, "PBE0-D3(BJ)": 0.51, "r²SCAN-D4": 0.6, "B2GP-PLYP-D3(BJ)": 0.36, "CCSD(T)": 0.38}, {"member": "HfHCl", "note": "In ωB97M-V, HfHCl is a mixture of spins (⟨S²⟩ is 0.26, against 0.00 for a pure singlet), and no energy is corrected for that.", "ωB97M-V": 0.94, "PBE0-D3(BJ)": 0.92, "r²SCAN-D4": 0.9, "B2GP-PLYP-D3(BJ)": 1.01, "CCSD(T)": 1.03}, {"member": "HfH2Cl", "note": "In ωB97M-V, HfH2Cl⁻ is a mixture of spins (⟨S²⟩ is 0.19, against 0.00 for a pure singlet), and no energy is corrected for that.", "ωB97M-V": 0.78, "PBE0-D3(BJ)": 0.75, "r²SCAN-D4": 0.79, "B2GP-PLYP-D3(BJ)": 0.7, "CCSD(T)": 0.89}, {"member": "HfH3Cl", "ωB97M-V": 0.69, "PBE0-D3(BJ)": 0.7, "r²SCAN-D4": 0.75, "B2GP-PLYP-D3(BJ)": 0.6, "CCSD(T)": 0.67}], "agreement": {"margin": 0.05, "all methods": {"on_each_member's_sign": {"agree": 4, "disagree": 0}, "on_each_pair's_order": {"agree": 5, "disagree": 0, "too_close_to_tell": 1}}, "PBE0-D3(BJ) against ωB97M-V": {"on_each_member's_sign": {"agree": 4, "disagree": 0}, "on_each_pair's_order": {"agree": 5, "disagree": 0, "too_close_to_tell": 1}, "mean_difference": 0.035, "mean_absolute_difference_as_percent_of_the_mean_size": 8.8, "mean_absolute_difference_in_changes_between_members_as_percent_of_their_mean_size": 34.4}, "r²SCAN-D4 against ωB97M-V": {"on_each_member's_sign": {"agree": 4, "disagree": 0}, "on_each_pair's_order": {"agree": 5, "disagree": 0, "too_close_to_tell": 1}, "mean_difference": 0.075, "mean_absolute_difference_as_percent_of_the_mean_size": 13.9, "mean_absolute_difference_in_changes_between_members_as_percent_of_their_mean_size": 51.0}, "B2GP-PLYP-D3(BJ) against ωB97M-V": {"on_each_member's_sign": {"agree": 4, "disagree": 0}, "on_each_pair's_order": {"agree": 6, "disagree": 0}, "mean_difference": -0.0175, "mean_absolute_difference_as_percent_of_the_mean_size": 9.9, "mean_absolute_difference_in_changes_between_members_as_percent_of_their_mean_size": 30.7}, "CCSD(T) against ωB97M-V": {"on_each_member's_sign": {"agree": 4, "disagree": 0}, "on_each_pair's_order": {"agree": 6, "disagree": 0}, "mean_difference": 0.0575, "mean_absolute_difference_as_percent_of_the_mean_size": 9.9, "mean_absolute_difference_in_changes_between_members_as_percent_of_their_mean_size": 22.4}}}, {"quantity": "the peak of the total cross section for ionisation by electrons, in Å²", "methods_and_checks": ["The binary-encounter-Bethe (BEB) model, on PySCF's Hartree–Fock orbitals with its threshold moved to DFT's ionisation energy, or on G₀W₀'s levels from ωB97X-D3(BJ). Both have core potentials beyond Ne. On 1 measured peak cross section of a transition metal's compound, BEB on Hartree–Fock's levels is off by 0.30 Å² (2.0%), but that is too few to judge."], "members": [{"member": "HfCl", "note": "In the reference determinant of B2GP-PLYP-D3(BJ), HfCl is a mixture of spins (⟨S²⟩ is 0.90, against 0.75 for a pure doublet), which makes B2GP-PLYP-D3(BJ) less sure.", "BEB on Hartree–Fock's levels": 9.36, "BEB on G₀W₀'s levels": 10.0}, {"member": "HfHCl", "note": "In ωB97M-V, HfHCl is a mixture of spins (⟨S²⟩ is 0.26, against 0.00 for a pure singlet), and no energy is corrected for that.", "BEB on Hartree–Fock's levels": 8.95, "BEB on G₀W₀'s levels": 9.8}, {"member": "HfH2Cl", "BEB on Hartree–Fock's levels": 8.77, "BEB on G₀W₀'s levels": 9.57}, {"member": "HfH3Cl", "BEB on Hartree–Fock's levels": 8.83, "BEB on G₀W₀'s levels": 9.38}], "agreement": {"BEB on G₀W₀'s levels against BEB on Hartree–Fock's levels": {"on_each_member's_sign": {"agree": 4, "disagree": 0}, "on_each_pair's_order": {"agree": 5, "disagree": 1}, "mean_difference": 0.71, "mean_absolute_difference_as_percent_of_the_mean_size": 7.9, "mean_absolute_difference_in_changes_between_members_as_percent_of_their_mean_size": 56.1}}}, {"quantity": "the mean static electronic polarisability, in Å³", "methods_and_checks": ["ωB97M-V without its VV10 term, in PySCF, with all electrons in x2c-TZVPPall and diffuse functions. The polarisability is the electronic part alone, from the dipole in small static fields. The check that follows covers only the members that are marked as within it. On 16 measured polarisabilities (of hydrides, halides, three metallocenes and OsO4), ωB97M-V is off by a mean of 0.31 Å³ (3.6%), which passes the limit of 6% that was set beforehand, as do its trends."], "members": [{"member": "HfCl", "note": "In the reference determinant of B2GP-PLYP-D3(BJ), HfCl is a mixture of spins (⟨S²⟩ is 0.90, against 0.75 for a pure doublet), which makes B2GP-PLYP-D3(BJ) less sure.", "ωB97M-V": 14.1}, {"member": "HfHCl", "note": "In ωB97M-V, HfHCl is a mixture of spins (⟨S²⟩ is 0.26, against 0.00 for a pure singlet), and no energy is corrected for that.", "ωB97M-V": 11.9}, {"member": "HfH2Cl", "ωB97M-V": 9.85}, {"member": "HfH3Cl", "ωB97M-V": 8.77}]}]}